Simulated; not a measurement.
{"formula": "CaLa2PdIn3Ge2", "space_group": "Amm2", "property": "plasma frequency and Fermi velocity", "method": {"name": "r²SCAN", "program": "The DFT code and BoltzTraP2 26.3.1", "known_error": "In our tests on 28 metals, its plasma frequencies missed the measured ones by 13% in the median and were mostly too high, most of all in the magnets Fe and FeSn, at 1.7 and 2.6 times the measured."}, "notes": ["BoltzTraP2 interpolated the bands from 413 irreducible k-points. The sums over the Fermi surface are at 300 K, without spin–orbit coupling. The plasma frequency is Drude's, unscreened. All electrons are taken to have one mean free path λ, which isn't calculated. Correlations that make electrons heavier are left out."], "values": {"plasma_frequency_eV": 2.78, "rms_fermi_velocity_1e5_m_per_s": 4.43, "resistivity_times_mean_free_path_1e-16_ohm_m2": 29.5, "lowest_plasma_frequency_eV": 2.64, "highest_plasma_frequency_eV": 2.88, "resistivity_times_mean_free_path_along_best_axis_1e-16_ohm_m2": 25.0, "resistivity_times_mean_free_path_along_worst_axis_1e-16_ohm_m2": 33.8}, "structure": {"cell": {"a": 4.496, "b": 12.999, "c": 7.54}, "sites": [["Ca", "2a", 0, 0, 0], ["La", "4d", 0, 0.2059, 0.3855], ["Pd", "2a", 0, 0, 0.5948], ["In", "2b", 0.5, 0, 0.3515], ["In", "4e", 0.5, 0.1185, 0.7118], ["Ge", "4e", 0.5, 0.1663, 0.0925]], "relaxed_in": "r²SCAN", "starting_structure": "a calculated one from the Open Quantum Materials Database"}, "ground_state": {"method": "r²SCAN", "program": "dft", "energy_above_hull_meV_per_atom": 1, "magnetic_order": "none"}, "notes_on_the_results": {"notes": ["The plasma frequency is 2.88 eV along a, 2.81 along c and 2.64 along b, with a root mean square of 2.78. On their own k-mesh, these sums have 0.37 states per eV and atom at the Fermi level.", "The resistivity times λ is 25.0 × 10⁻¹⁶ Ω m² along a, 31.0 along c and 33.8 along b, with a harmonic mean of 29.5."]}, "run_times": {"this_property": ["r²SCAN single point with band energies (9 atoms, 224 k-points, bands at 65 k-points): 43 s on 4 vCPUs (AMD EPYC).", "r²SCAN single point with band energies, 4 runs (9 atoms, 224 k-points): from 28 s (bands at 176 k-points) to 57 s (bands at 320 k-points) on 16 vCPUs, summing to 2.6 min.", "BoltzTraP2, band interpolation and Boltzmann transport, 3 runs (9 atoms, 5 bands): from 2 s (176 irreducible k-points) to 4 s (413 irreducible k-points) on 4 vCPUs, summing to 9 s.", "Together these used 46 vCPU-minutes."]}}